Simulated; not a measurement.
{"formula": "Ca2Fe9O13", "space_group": "C2/m", "property": "a calculation that gave no result", "of": {"calculation": "small strains"}, "method": {"name": "small strains, for the crystal as relaxed in r²SCAN+U (U = 2.5 eV on Fe)", "program": "The DFT code for the ground state"}, "notes": ["The remaining notes are on the crystal's structure and ground state.", "r²SCAN+U can choose the wrong magnetic order, or give one to a crystal that really has none."], "caution": "The crystal's structure or ground state is in some doubt; see the notes after the results.", "structure": {"cell": {"a": 10.231, "b": 3.026, "c": 16.728, "beta": 98.71}, "sites": [["Ca", "4i", 0.2765, 0, 0.2719], ["Fe", "2a", 0, 0, 0], ["Fe", "4i", 0.1488, 0, 0.5391], ["Fe", "4i", 0.2569, 0, 0.9176], ["Fe", "4i", 0.4431, 0, 0.6221], ["Fe", "4i", 0.5011, 0, 0.8313], ["O", "2d", 0, 0.5, 0.5], ["O", "4i", 0.0797, 0, 0.6434], ["O", "4i", 0.1012, 0, 0.1131], ["O", "4i", 0.1355, 0, 0.8171], ["O", "4i", 0.1901, 0, 0.4219], ["O", "4i", 0.3774, 0, 0.0294], ["O", "4i", 0.392, 0, 0.7275]], "relaxed_in": "r²SCAN+U (U = 2.5 eV on Fe)", "starting_structure": "a calculated one from the Materials Project"}, "ground_state": {"method": "r²SCAN+U", "program": "dft", "energy_above_hull_meV_per_atom": 27, "magnetic_order": "antiferromagnetic", "kind_of_order_is_decided_in_this_method": false}, "notes_on_the_results": {"notes": ["A strained cell's calculation didn't finish.", "The remaining notes are on the crystal's structure and ground state.", "Started from a learned potential's guess instead, DFT relaxes the crystal into another form, with space group C2/m and 10.59 Å³ per atom, which is 8 meV per atom lower.", "Another structure of this formula, one from the Materials Project in space group C2/m too, with much the same sites, lies 8 meV per atom below the crystal.", "The lowest calculated mixture of competing phases rests on the fitted energy of Fe, with which that metal's compounds are usually off by 0.1 eV for each of its atoms, and seldom by over 0.3. Alloys and other metal-rich compounds of Fe are left out in r²SCAN+U, and one of them might lower the mixture.", "The magnetic order is undecided, since the lowest states are too close to rank with confidence.", "The gap depends on the order: in r²SCAN+U and on the same k-points, another state, with a net moment of 6.0 μB per formula unit, has a gap of 0.24 eV.", "The crystal comes out as a metal with its U, which suits insulators: a U favours moments, and an order of charges or orbitals that would open a gap can be missed."]}, "run_times": {"this_calculation": ["r²SCAN+U relaxation in a fixed cell for the elastic constants, out of memory (48 atoms, 15×15×15 k-mesh, spin-polarised): 4.1 min on 32 vCPUs (Intel Xeon)."]}}